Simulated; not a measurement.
{"formula": "ThCuAsO", "space_group": "P4/nmm", "property": "electric field gradients and quadrupole couplings", "method": {"name": "r²SCAN", "program": "dft", "known_error": "In our tests on 74 crystals, 83 quadrupole couplings of various elements lay typically 10% from the measured ones, and within 25% four times in five, though small ones can be far off."}, "notes": ["The gradients are for atoms at rest. Vzz is the tensor's principal value of largest size. A coupling is the size of eQVzz/h, for the isotope's tabulated quadrupole moment Q (Stone, IAEA, INDC(NDS)-0833, 2021).", "Spin–orbit coupling is left out, which can move the gradients at and beside Th. In our tests it moved some heavy elements' by next to nothing, and Bi's in Bi₂Se₃ by over half.", "We haven't compared a gradient at Th with measurement, so the known error doesn't cover it.", "The remaining notes are on the crystal's structure and ground state.", "r²SCAN puts Cu's and Ag's filled d levels too high, so such a compound's gap is typically 0.6 to 1.1 eV too narrow, and can close."], "caution": "Some of these results are doubtful; see the notes after them.", "structure": {"origin_choice": 2, "cell": {"a": 3.964, "c": 8.459}, "sites": [["Th", "2c", 0.25, 0.25, 0.3395], ["Cu", "2a", 0.75, 0.25, 0], ["As", "2c", 0.25, 0.25, 0.8241], ["O", "2b", 0.75, 0.25, 0.5]], "relaxed_in": "r²SCAN", "starting_structure": "a calculated one from the Open Quantum Materials Database"}, "values": {"sites": {"Th": {"Vzz_1e21_V_per_m2": 14.2, "asymmetry": 0.0, "isotope": "229Th", "quadrupole_coupling_size_MHz": 1067, "highest_NQR_line_MHz": 320}, "Cu": {"Vzz_1e21_V_per_m2": 0.28, "asymmetry": 0.0, "Vzz_axis": "along c", "isotope": "63Cu", "quadrupole_coupling_size_MHz": 1.48, "highest_NQR_line_MHz": 0.741}, "As": {"Vzz_1e21_V_per_m2": 1.96, "asymmetry": 0.0, "isotope": "75As", "quadrupole_coupling_size_MHz": 14.8, "highest_NQR_line_MHz": 7.38}, "O": {"Vzz_1e21_V_per_m2": 0.57, "asymmetry": 0.0, "isotope": "17O", "quadrupole_coupling_size_MHz": 0.353, "highest_NQR_line_MHz": 0.106}}}, "ground_state": {"method": "r²SCAN", "program": "dft", "energy_above_hull_meV_per_atom": 0, "magnetic_order": "none"}, "notes_on_the_results": {"notes": ["By Löwdin's projections, Cu's d orbitals hold 9.76 electrons, and dxy + dx²−y² − (dxz + dyz)/2 − dz² is +0.03, with z along the axis of Vzz. These counts move charge from anions to cations, so they compare only between sites with like neighbours, and to about 0.03 electron. A positive imbalance makes Vzz more positive, but uneven p orbitals, which aren't counted, often outweigh it.", "At Th, As and O, a coarser mesh of k-points may change the gradient by up to a quarter, or by 0.04 × 10²¹ V/m² where it is small."]}, "run_times": {"this_property": ["r²SCAN single point with electric field gradients (8 atoms, 3,072 k-points): 15 s on 16 vCPUs (AMD EPYC).", "r²SCAN single point with electric field gradients (8 atoms, 1,440 k-points): 22 s on 4 vCPUs (AMD EPYC).", "r²SCAN single point (8 atoms, 648 k-points): 17 s on 4 vCPUs (AMD EPYC).", "Together these used 6.6 vCPU-minutes."]}}